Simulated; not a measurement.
{"material": "amorphous SiO₂/largely crystalline HfO₂ with an oxide layer of 75% Dy and 25% Ti", "family": "dipole layers between amorphous silica and largely crystalline hafnia", "design": {"dopant": "Dy", "codopant": "Ti", "share": 25}, "added_cations_1e14_per_cm2": {"Dy": 5.44, "Ti": 1.81}, "method": "Learned potentials made this structure. NEP89 quenched the two films, and PET-MAD relaxed them, and then, with every mass set to 25 u, melted the middle of the stack at 5000 K, held it at 3200 K for 4.5 ps, cooled it to 1400 K in 9 ps and then to 100 K, and relaxed it. r²SCAN in our DFT code at 500 eV (PAW, Γ point, dipole correction) then relaxed it for up to 12 steps, towards 0.12 eV/Å. Atoms tagged 0 stayed where the potentials put them, and those tagged 2 moved as one body. The undoped stacks' and crystalline oxides' values were calculated beforehand in our DFT code, with the same PAW files. A threshold shift is the vacuum step of a blank, which is the same stack with a layer of HfO₂, less this stack's. The learned potential is poor for open 4f shells, so it melted Y in place of Dy, and only the DFT relaxation tells the two apart. There Dy is trivalent, with its 4f electrons held in the core, so their levels are left out of the gap.", "check_against_measurements": "This method missed its check: for six elements, differences between mean shifts were 0.32 V off, where 0.25 was allowed and predicting no change gives 0.44. That supports a large change's direction, and not its size. The other quantities are unchecked. Measured with Dy alone, in other stacks: about −0.25 V from a 1 nm cap, of which an unknown share reached the interface (Van Elshocht et al., Journal of Vacuum Science and Technology B 27, 209, 2009). Measured with Ti alone, in other stacks: about +0.25 V for 1 nm of its oxide (Maeng et al., Applied Physics Letters 96, 082905, 2010).", "limits": "There is no silicon channel, gate metal or fixed charge, and the layer was put at the interface by hand. The potentials have no explicit long-range electrostatics. PET-MAD's energies favour large dipoles more than r²SCAN's do, so it probably exaggerates differences between layers. The slab's free faces can set its gap. The melt's height is fixed by an assumed volume for each oxide, which the added thickness mostly repeats.", "note": "This is one small glass. Its step scatters from glass to glass by 0.6 to 1.2 V, depending on the layer, so only the mean of many is a prediction. A state's shares are as our DFT code divides it among the atoms, and another division would give other shares.", "caution": "Some of these results are doubtful; see the notes after them.", "zero_of_the_shifts": "The blank only adds HfO₂ to HfO₂, which should shift nothing, yet its vacuum step lies 0.26 ± 0.05 V from that of the stack with no layer, for an unknown cause. So the zero of these shifts is unsure by about that much, and those from the blank were mostly more negative than the measured ones. This layer's mean shift is negative from the blank and positive from the stack with no layer, so the calculation doesn't show which way it moves a threshold.", "threshold_shift_of_all_cells_V": {"mean": -0.188, "standard_error": 0.069, "cells": 127, "mean_from_the_stack_with_no_layer": 0.077}, "r2SCAN": {"vacuum_step_hafnia_less_silica_eV": -1.933, "slab_gap_eV": 3.843, "highest_filled_state_shares": {"Si": 0.03, "O": 0.95, "Hf": 0.0, "Dy": 0.01, "Ti": 0.0}, "lowest_empty_state_shares": {"Si": 0.0, "O": 0.21, "Hf": 0.06, "Dy": 0.02, "Ti": 0.71}, "threshold_shift_V": 0.54, "largest_force_left_eV_per_angstrom": 0.081, "dopants": {"Dy": {"effective_coordination_number": 5.94, "oxygen_bond_angstrom": 2.293, "share_of_its_oxygens_on_Si": 0.34, "share_of_its_oxygens_on_Hf": 0.59}, "Ti": {"effective_coordination_number": 3.85, "oxygen_bond_angstrom": 1.846, "share_of_its_oxygens_on_Si": 0.11, "share_of_its_oxygens_on_Hf": 0.44}}, "Si_O_Si_bridges": 43, "oxygens_on_one_Si": 10, "O_O_bonds": 0}, "structure_from_the_learned_potentials": {"cell_angstrom": [10.5, 10.5, 29.0], "elements": "Si O O O O O O O O O Si Si O Si O O O O O Si O O Si Si Si O O Si O O O O O Si Si Si Si O O O Si O Si O O Si O Si O O O O O O O Si Si O O Si O Si Si O O Si O O O O O Si Hf Hf O Hf Hf O O O Hf O Hf O O O O O O O O O O O Hf Hf O O O O O O O O O O O Hf O O O Hf O Hf Hf O Hf O O Hf O Hf Hf O O Hf O O Hf O O Hf Hf O Hf O O O Hf O Hf O O Hf Dy O O O O O O O O Dy O Dy Dy O Ti O Ti O Dy Dy O", "tags": "010010000000111110100001100110100011110101010110101010110010011000011110111212122212222222211122112221121221121212111212122211122111212111121221111111111111111111111", "positions_angstrom": [[1.001, 0.464, 6.151], [0.822, 9.108, 9.831], [0.733, 9.462, 5.524], [10.414, 1.648, 5.809], [2.915, 8.699, 11.553], [9.079, 9.995, 8.488], [3.467, 5.588, 7.363], [7.79, 6.24, 5.163], [2.524, 7.428, 5.538], [0.857, 7.606, 7.476], [3.625, 1.691, 6.614], [9.263, 5.832, 5.745], [9.368, 1.568, 12.39], [4.397, 9.231, 11.419], [6.628, 1.53, 12.137], [8.0, 3.575, 12.831], [7.89, 6.65, 11.332], [1.061, 4.887, 7.712], [0.672, 10.008, 12.246], [0.24, 6.236, 8.105], [2.949, 3.075, 7.101], [9.174, 3.035, 7.842], [0.988, 7.881, 5.873], [8.982, 5.647, 10.485], [2.674, 2.844, 13.137], [4.939, 6.402, 5.214], [7.831, 2.153, 5.785], [0.332, 1.032, 11.778], [10.257, 6.336, 9.647], [4.55, 7.909, 7.295], [4.53, 0.082, 12.287], [6.599, 3.22, 7.842], [0.977, 0.293, 7.756], [2.572, 4.368, 7.975], [7.985, 2.345, 11.796], [0.106, 10.339, 9.046], [5.199, 5.038, 15.185], [7.508, 9.01, 10.335], [10.41, 6.859, 5.153], [5.569, 8.166, 11.884], [3.802, 6.824, 6.33], [7.987, 2.475, 10.176], [9.294, 2.764, 6.219], [8.014, 4.879, 9.449], [5.089, 1.95, 5.947], [6.691, 7.69, 10.814], [2.61, 4.372, 9.584], [7.906, 3.385, 8.819], [1.517, 2.023, 12.275], [3.947, 0.714, 7.848], [4.126, 2.664, 12.413], [9.305, 6.053, 7.37], [0.114, 1.045, 10.16], [6.349, 5.993, 7.325], [0.912, 7.274, 11.79], [5.052, 1.531, 11.774], [7.565, 9.588, 8.818], [6.233, 4.165, 5.388], [5.337, 3.41, 15.258], [6.339, 5.727, 5.718], [6.504, 0.295, 8.593], [4.961, 0.465, 9.066], [1.292, 8.74, 11.374], [2.498, 0.951, 5.703], [7.126, 8.416, 7.799], [6.422, 2.822, 6.255], [9.533, 4.225, 5.493], [9.807, 4.822, 11.552], [5.846, 7.031, 9.609], [8.743, 1.662, 15.657], [4.88, 1.653, 10.156], [5.906, 7.376, 8.03], [1.832, 3.402, 19.305], [8.716, 2.939, 19.662], [10.224, 6.399, 14.095], [8.699, 6.935, 23.418], [5.042, 8.183, 19.618], [1.695, 8.189, 21.834], [3.251, 9.424, 20.189], [1.698, 0.215, 22.029], [3.448, 9.601, 22.318], [5.197, 8.189, 21.836], [7.008, 7.179, 17.153], [10.451, 5.785, 23.842], [3.447, 2.978, 23.789], [8.698, 5.463, 22.032], [10.448, 8.225, 23.791], [5.196, 2.939, 21.833], [6.944, 2.977, 23.788], [6.947, 8.228, 23.794], [3.449, 0.538, 23.842], [2.495, 3.336, 17.425], [3.67, 6.793, 20.242], [6.946, 9.096, 20.143], [3.448, 4.35, 22.318], [10.448, 9.6, 22.32], [3.573, 4.13, 20.124], [8.443, 6.943, 18.498], [10.448, 2.977, 23.787], [6.947, 0.538, 23.847], [1.698, 2.94, 21.833], [5.829, 6.566, 18.858], [10.425, 4.143, 20.101], [3.448, 5.788, 23.845], [1.326, 9.388, 18.348], [8.697, 8.19, 21.836], [5.2, 0.214, 22.028], [1.67, 0.266, 19.747], [0.436, 1.748, 18.939], [5.197, 5.464, 22.029], [5.827, 1.207, 16.583], [6.947, 9.6, 22.322], [1.786, 7.475, 15.355], [1.699, 6.935, 23.416], [5.028, 2.603, 19.785], [0.049, 6.155, 16.712], [6.65, 0.114, 17.971], [8.697, 0.213, 22.033], [5.862, 8.785, 17.589], [5.198, 1.685, 23.416], [8.075, 1.62, 18.327], [8.698, 1.686, 23.418], [5.197, 6.935, 23.418], [6.946, 5.788, 23.842], [5.549, 0.748, 19.413], [2.259, 8.998, 16.568], [2.301, 4.433, 13.043], [10.448, 0.538, 23.843], [1.699, 1.687, 23.416], [10.363, 9.857, 20.302], [8.55, 9.599, 17.952], [2.009, 7.563, 19.645], [6.946, 4.351, 22.318], [3.037, 1.718, 19.645], [10.449, 4.351, 22.317], [8.733, 4.196, 18.135], [6.905, 3.604, 20.168], [10.474, 7.198, 19.856], [8.883, 8.565, 19.678], [1.7, 5.465, 22.026], [10.078, 5.673, 18.555], [3.444, 8.228, 23.788], [8.697, 2.939, 21.834], [3.906, 2.161, 16.337], [9.938, 0.561, 17.106], [1.707, 5.562, 18.777], [8.264, 7.435, 15.566], [5.085, 3.35, 17.95], [0.252, 9.384, 15.959], [3.711, 5.399, 15.752], [4.609, 9.578, 9.835], [5.9, 5.759, 13.955], [3.279, 7.783, 17.94], [4.042, 5.454, 18.119], [8.32, 4.262, 15.223], [8.062, 5.762, 13.688], [1.593, 5.179, 15.092], [3.104, 0.29, 16.477], [9.195, 2.893, 14.379], [6.106, 5.504, 16.538], [10.238, 7.518, 15.465], [0.308, 3.382, 14.676], [7.113, 3.178, 16.697], [1.433, 5.286, 11.225], [2.839, 2.428, 14.675]]}, "structure_after_r2SCAN": {"cell_angstrom": [10.5, 10.5, 29.0], "elements": "Si O O O O O O O O O Si Si O Si O O O O O Si O O Si Si Si O O Si O O O O O Si Si Si Si O O O Si O Si O O Si O Si O O O O O O O Si Si O O Si O Si Si O O Si O O O O O Si Hf Hf O Hf Hf O O O Hf O Hf O O O O O O O O O O O Hf Hf O O O O O O O O O O O Hf O O O Hf O Hf Hf O Hf O O Hf O Hf Hf O O Hf O O Hf O O Hf Hf O Hf O O O Hf O Hf O O Hf Dy O O O O O O O O Dy O Dy Dy O Ti O Ti O Dy Dy O", "tags": "010010000000111110100001100110100011110101010110101010110010011000011110111212122212222222211122112221121221121212111212122211122111212111121221111111111111111111111", "positions_angstrom": [[1.001, 0.464, 6.151], [0.815, 9.07, 9.82], [0.733, 9.462, 5.524], [10.414, 1.648, 5.809], [2.887, 8.65, 11.522], [9.079, 9.995, 8.488], [3.467, 5.588, 7.363], [7.79, 6.24, 5.163], [2.524, 7.428, 5.538], [0.857, 7.606, 7.476], [3.625, 1.691, 6.614], [9.263, 5.832, 5.745], [9.249, 1.45, 12.368], [4.379, 9.17, 11.403], [6.549, 1.513, 12.146], [7.943, 3.532, 12.765], [7.879, 6.581, 11.362], [1.061, 4.887, 7.712], [0.597, 9.936, 12.23], [0.24, 6.236, 8.105], [2.949, 3.075, 7.101], [9.174, 3.035, 7.842], [0.988, 7.881, 5.873], [9.001, 5.606, 10.489], [2.527, 2.702, 13.143], [4.939, 6.402, 5.214], [7.831, 2.153, 5.785], [0.226, 0.95, 11.758], [10.243, 6.353, 9.644], [4.55, 7.909, 7.295], [4.496, 0.007, 12.296], [6.599, 3.22, 7.842], [0.977, 0.293, 7.756], [2.572, 4.368, 7.975], [7.918, 2.285, 11.753], [0.104, 10.305, 9.033], [4.815, 4.69, 15.26], [7.522, 8.976, 10.332], [10.41, 6.859, 5.153], [5.567, 8.113, 11.875], [3.802, 6.824, 6.33], [7.937, 2.432, 10.147], [9.294, 2.764, 6.219], [8.006, 4.87, 9.452], [5.089, 1.95, 5.947], [6.713, 7.65, 10.813], [2.628, 4.369, 9.582], [7.906, 3.385, 8.819], [1.396, 1.955, 12.221], [3.947, 0.714, 7.848], [4.003, 2.567, 12.459], [9.305, 6.053, 7.37], [0.053, 0.999, 10.146], [6.349, 5.993, 7.325], [0.894, 7.213, 11.812], [4.968, 1.475, 11.793], [7.565, 9.588, 8.818], [6.233, 4.165, 5.388], [4.979, 3.067, 15.283], [6.339, 5.727, 5.718], [6.504, 0.295, 8.593], [4.953, 0.446, 9.068], [1.255, 8.68, 11.367], [2.498, 0.951, 5.703], [7.126, 8.416, 7.799], [6.422, 2.822, 6.255], [9.533, 4.225, 5.493], [9.859, 4.659, 11.419], [5.859, 7.011, 9.605], [8.463, 1.416, 15.691], [4.818, 1.613, 10.179], [5.906, 7.376, 8.03], [1.372, 2.97, 19.319], [8.275, 2.514, 19.679], [9.798, 6.213, 14.068], [8.223, 6.437, 23.447], [4.568, 7.792, 19.628], [1.219, 7.692, 21.863], [2.755, 8.971, 20.227], [1.222, -0.283, 22.058], [2.972, 9.104, 22.347], [4.722, 7.692, 21.865], [6.561, 6.811, 17.188], [9.975, 5.288, 23.871], [2.972, 2.481, 23.818], [8.222, 4.965, 22.061], [9.972, 7.727, 23.82], [4.72, 2.441, 21.862], [6.468, 2.48, 23.817], [6.471, 7.73, 23.822], [2.973, 0.041, 23.871], [2.09, 2.878, 17.478], [3.205, 6.34, 20.231], [6.477, 8.657, 20.177], [2.972, 3.852, 22.346], [9.972, 9.102, 22.349], [3.118, 3.679, 20.149], [7.967, 6.483, 18.534], [9.973, 2.479, 23.816], [6.471, 0.04, 23.876], [1.222, 2.442, 21.862], [5.364, 6.19, 18.879], [9.96, 3.732, 20.135], [2.973, 5.29, 23.874], [0.865, 9.103, 18.325], [8.221, 7.692, 21.865], [4.724, -0.284, 22.057], [1.192, -0.146, 19.81], [-0.059, 1.341, 19.016], [4.721, 4.966, 22.058], [5.458, 0.828, 16.559], [6.472, 9.102, 22.351], [1.396, 7.201, 15.35], [1.224, 6.437, 23.445], [4.568, 2.158, 19.796], [-0.372, 5.857, 16.717], [6.193, -0.285, 17.964], [8.221, -0.284, 22.062], [5.385, 8.394, 17.603], [4.723, 1.187, 23.445], [7.638, 1.188, 18.347], [8.222, 1.188, 23.446], [4.721, 6.437, 23.447], [6.47, 5.291, 23.871], [5.046, 0.297, 19.388], [1.846, 8.678, 16.588], [2.145, 4.295, 13.108], [9.973, 0.04, 23.872], [1.223, 1.189, 23.445], [9.896, 9.378, 20.332], [8.085, 9.154, 17.976], [1.554, 7.131, 19.662], [6.47, 3.853, 22.346], [2.57, 1.28, 19.691], [9.973, 3.853, 22.346], [8.31, 3.76, 18.146], [6.447, 3.145, 20.197], [10.024, 6.775, 19.822], [8.406, 8.111, 19.702], [1.225, 4.967, 22.055], [9.643, 5.256, 18.525], [2.968, 7.731, 23.817], [8.221, 2.442, 21.863], [3.527, 1.803, 16.339], [9.488, 0.171, 17.183], [1.258, 5.115, 18.774], [7.819, 7.096, 15.606], [4.673, 2.93, 17.973], [-0.188, 9.059, 15.966], [3.331, 5.025, 15.866], [4.62, 9.545, 9.831], [5.461, 5.472, 14.039], [2.8, 7.419, 17.976], [3.595, 5.022, 18.196], [7.907, 3.984, 15.234], [7.626, 5.559, 13.754], [1.26, 5.016, 15.06], [2.739, -0.066, 16.44], [8.911, 2.693, 14.428], [5.746, 5.099, 16.6], [9.779, 7.24, 15.495], [-0.005, 3.23, 14.753], [6.743, 2.79, 16.692], [1.437, 5.214, 11.233], [2.55, 2.148, 14.642]]}, "notes_on_the_results": {"known_limit": "Where our DFT code holds a lanthanide's 4f shell in the core, it uses pslibrary's PAW files with an added f projector. That projector was set by agreement with VASP, so a repeat in VASP isn't wholly independent. "}, "run_times": ["melt and quench of 2 cells with the learned potential PET-MAD, 64 runs (165 atoms): 1,990 to 5,839 s each on 4 vCPUs (AMD EPYC, Intel Xeon).", "r²SCAN relaxation in our DFT code, 128 runs (165 atoms): 114 to 1,464 s each on 16 vCPUs (AMD EPYC, Intel Xeon).", "HSE06 single point in our DFT code, 4 runs (165 atoms): 517 to 882 s each on 16 vCPUs (AMD EPYC)."]}